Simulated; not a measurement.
{"formula": "Ag6Zn", "space_group": "R-3m", "property": "plasma frequency and Fermi velocity", "method": {"name": "r²SCAN", "program": "The DFT code and BoltzTraP2 26.3.1", "known_error": "In our tests on 28 metals, its plasma frequencies missed the measured ones by 13% in the median and were mostly too high, most of all in the magnets Fe and FeSn, at 1.7 and 2.6 times the measured."}, "notes": ["BoltzTraP2 interpolated the bands from 1465 irreducible k-points. The sums over the Fermi surface are at 300 K, without spin–orbit coupling. The plasma frequency is Drude's, unscreened. All electrons are taken to have one mean free path λ, which isn't calculated. Correlations that make electrons heavier are left out."], "structure": {"cell": {"a": 4.577, "c": 19.558}, "sites": [["Ag", "6c", 0, 0, 0.1401], ["Ag", "6c", 0, 0, 0.2875], ["Ag", "6c", 0, 0, 0.4289], ["Zn", "3a", 0, 0, 0]], "relaxed_in": "r²SCAN", "starting_structure": "a calculated one from the Alexandria database"}, "values": {"plasma_frequency_eV": 8.52, "rms_fermi_velocity_1e5_m_per_s": 13.0, "resistivity_times_mean_free_path_1e-16_ohm_m2": 9.1, "lowest_plasma_frequency_eV": 8.21, "highest_plasma_frequency_eV": 8.67, "resistivity_times_mean_free_path_along_best_axis_1e-16_ohm_m2": 8.81, "resistivity_times_mean_free_path_along_worst_axis_1e-16_ohm_m2": 9.76}, "ground_state": {"method": "r²SCAN", "program": "dft", "energy_above_hull_meV_per_atom": 39, "magnetic_order": "none"}, "notes_on_the_results": {"notes": ["The plasma frequency is 8.67 eV in the ab plane and 8.21 along c, with a root mean square of 8.52. On their own k-mesh, these sums have 0.28 states per eV and atom at the Fermi level.", "The resistivity times λ is 8.81 × 10⁻¹⁶ Ω m² in the ab plane and 9.76 along c, with a harmonic mean of 9.10."]}, "run_times": {"this_property": ["r²SCAN single point with band energies, 2 runs (7 atoms, 392 k-points): 14 s (bands at 80 k-points) and 23 s (bands at 208 k-points) on 4 vCPUs (AMD EPYC).", "r²SCAN single point with band energies, 6 runs (7 atoms, 392 k-points): from 11 s (bands at 320 k-points) to 14 s (bands at 732 k-points) on 16 vCPUs (AMD EPYC), summing to 72 s.", "BoltzTraP2, band interpolation and Boltzmann transport, 4 runs (7 atoms, 5 bands): from 8 s (80 irreducible k-points) to 17 s (1,465 irreducible k-points) on 4 vCPUs (AMD EPYC), summing to 42 s.", "Together these used 24 vCPU-minutes."]}}